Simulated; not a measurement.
{"formula": "MgCd2S3", "space_group": "Imm2", "property": "point defect", "of": {"defect": "V on Mg's site"}, "method": {"name": "r²SCAN supercell at one k-point, searched from several starting structures in PBEsol, corrected for its size, and set against HSE06's band edges", "program": "VASP 6.6.1, with our DFT code for the band edges and the permittivity, and pydefect 0.10.1 for the correction", "known_error": "Twenty-nine levels of Ti to Cu, nearly all in tetrahedral semiconductors, were 0.2 eV from measured ones on average, but both in gaps of over 3.5 eV were 0.8 too high; formation energies were 0.5 eV off for Schottky and Frenkel pairs, nearly all in halides, and a like calculation of neutral oxygen vacancies was 0.8 eV off."}, "notes": ["Charges from +3 to −1 were calculated, in a supercell of 48 atoms whose images lie 10.1 Å apart. There, at one mean-value k-point, away from Γ, VASP relaxed 23 defect structures with PBEsol, and then, with r²SCAN, the best at each charge that the defect held. A relaxation stops, often at its first step in the second functional, once it is predicted to gain under 4 meV more in the first or 8 meV in the second, and that gain is counted. One that runs out of steps may have up to 50 meV left. The size correction (after Kumagai and Oba) uses a static permittivity of 7.9 to 8.0 by axis.", "Where V has a partly filled d or f shell, its levels are less sure, since r²SCAN misplaces such a shell.", "The remaining notes are on the crystal's structure and ground state.", "The gap in r²SCAN is typically 20 to 30% too narrow, by our tests."], "caution": "Some of these results are doubtful; see the notes after them.", "structure": {"cell": {"a": 4.107, "b": 12.308, "c": 5.796}, "sites": [["Mg", "2a", 0, 0, 0], ["Cd", "4d", 0, 0.3347, 0.0031], ["S", "2b", 0, 0.5, 0.2676], ["S", "4d", 0, 0.162, 0.2444]], "relaxed_in": "r²SCAN", "starting_structure": "a calculated one from the Alexandria database"}, "values": {"host_band_gap_eV": 2.78, "stable_charges": [2, 1, 0], "transition_levels": [{"charges": "+2/+1", "above_valence_band_eV": 0.3, "below_conduction_band_eV": 2.48}, {"charges": "+1/0", "above_valence_band_eV": 2.11, "below_conduction_band_eV": 0.67}], "formation_energy_with_fermi_level_at_valence_band_top_eV": {"+3": -1.2, "+2": -1.22, "+1": -0.92, "0": 1.19, "-1": 4.81}, "formation_energy_with_fermi_level_in_mid_gap_eV": 0.47, "growth_for_these_energies": {"favours_the_defect": "most", "chemical_potentials_from_elements_at_0_K_eV": {"V": -1.02, "Mg": -1.74}, "in_equilibrium_with": ["the phases into which the crystal would decompose, in its place", "solid MgS from the Materials Project", "solid VS from the Materials Project"]}, "unpaired_electrons": {"+2": 1, "+1": 2, "0": 3}, "capture_of_a_carrier": {"charge_before": 0, "captures": "hole", "zero_phonon_line_eV": 2.11, "relaxation_energy_eV": 0.51, "mean_phonon_energy_meV": 34, "huang_rhys_factor": 15.1, "classical_barrier_to_nonradiative_capture_eV": 1.27, "emission_peak_if_radiative_eV": 1.6, "emission_width_at_300_K_eV": 0.41}}, "ground_state": {"method": "r²SCAN", "program": "our DFT code", "energy_above_hull_meV_per_atom": 12, "magnetic_order": "none"}, "notes_on_the_results": {"notes": ["Aligned by the mean electrostatic potential, HSE06's valence-band top lies 0.40 eV below r²SCAN's, and its conduction-band bottom 0.14 eV above r²SCAN's, whose gap is 2.24 eV with the supercell's settings. Unless it is said below, a deep level stays put while those edges move, so its depth changes by that edge's shift.", "At a charge of +2, with one unpaired electron and 85% of the atoms' spin on one V, it has 4 S at 2.26 Å, where Mg had 4 S at 2.45 Å. At a charge of +1, with two unpaired electrons and 92% of the atoms' spin on one V, it has 4 S at 2.35 Å, where Mg had 4 S at 2.45 Å. At a charge of 0, with three unpaired electrons and 94% of the atoms' spin on one V, it has 4 S at 2.43 Å, where Mg had 4 S at 2.45 Å.", "These energies put the crystal 12 meV per atom above its competing phases of other formulas, which is within the functional's error, so it is taken as level with them, which narrows the chemical potentials' range or fixes them.", "At a charge of 0 the defect can capture a hole from the valence-band top, which frees 2.11 eV. The atoms then move, by 2.7 amu^½ Å in mass-weighted distance, and give 0.51 eV to phonons, so the emission peaks at 1.60 eV. Of that relaxation, 0.15 eV is the correction for the cell's size, mostly for the ions' polarisation beyond it. The motion and its forces are only those within the cell. By the forces that set off that motion, the phonons' mean energy is 34 meV, and so the Huang–Rhys factor is 15. That makes the band 0.31 eV wide at half its height in the cold, and 0.41 eV at 300 K. The two states' parabolas cross 1.3 eV up, which is the classical barrier to capture without light. Any error in HSE06's gap passes into these energies. Stiff modes rule the phonons' mean energy, so the Huang–Rhys factor is a lower bound. This isn't the light of a transition within V's own d or f shells, which wasn't calculated. In our tests in GaN, this method's emission peaks were 0.15 to 0.9 eV too low.", "With the Fermi level less than 0.92 eV above the valence-band top its energy is below zero, so it would form until it had pushed the Fermi level back.", "At a charge of +3 and −1, where it isn't stable, the last carriers may be the band's own, which only so small a cell holds near the defect. The size correction reaches 1.8 eV, so the energy at a charge of +3 is less sure. The level (+2/+1) lies inside r²SCAN's own valence band, and would leave the gap if it moved with that edge to HSE06's. Only the nearest neighbours are listed, so longer bonds may be left out. HSE06 often makes so wide a gap too narrow, by a few tenths of an eV or, in the widest, by over 2 eV, so levels may lie further from one edge or both than is given, and one just inside the true gap may be missed. The edges' error also passes into the formation energies of charged states, and of those with a shallow or localised carrier.", "Another form of this crystal is 5 meV per atom lower, so this one may be unstable to a distortion that this supercell can't hold."]}, "run_times": {"this_property": ["Our DFT code, r²SCAN single point (6 atoms, 64 k-points): 7 s on 4 vCPUs (AMD EPYC).", "Our DFT code, HSE06 single point (6 atoms, 72 k-points): 27 s on 16 vCPUs (AMD EPYC).", "Our DFT code, r²SCAN single point with band energies (6 atoms, 135 k-points, bands at 4 k-points): 7 s on 4 vCPUs (AMD EPYC).", "Our DFT code, r²SCAN DFPT Γ-point phonons, permittivity and Born charges with their ground state (6 atoms, 120 k-points, further k-points of its own for the field's response): 30 s on 16 vCPUs (AMD EPYC).", "pydefect, finite-size charge corrections, 25 runs: 2 to 3 s each on 4 vCPUs (AMD EPYC), summing to 58 s.", "Its runs, timed or not, include those on the perfect crystal, and any on an element, but not those behind its hull of competing phases."]}}